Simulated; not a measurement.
{"formula": "SrAg5Zn2", "space_group": "Immm", "property": "electric field gradients and quadrupole couplings", "method": {"name": "r²SCAN", "program": "dft", "known_error": "In our tests on 74 crystals, 83 quadrupole couplings of various elements lay typically 10% from the measured ones, and within 25% four times in five, though small ones can be far off."}, "notes": ["The gradients are for atoms at rest. Vzz is the tensor's principal value of largest size. A coupling is the size of eQVzz/h, for the isotope's tabulated quadrupole moment Q (Stone, IAEA, INDC(NDS)-0833, 2021). A site's number counts its element's sites in the structure's order."], "caution": "Some of these results are doubtful; see the notes after them.", "structure": {"cell": {"a": 4.165, "b": 7.598, "c": 10.175}, "sites": [["Sr", "2a", 0, 0, 0], ["Ag", "2d", 0.5, 0, 0.5], ["Ag", "8l", 0, 0.1882, 0.3536], ["Zn", "4j", 0.5, 0, 0.2467]], "relaxed_in": "r²SCAN", "starting_structure": "a calculated one from the Alexandria database"}, "values": {"sites": {"Sr": {"Vzz_1e21_V_per_m2": -3.96, "asymmetry": 0.33, "isotope": "87Sr", "quadrupole_coupling_size_MHz": 29.2, "highest_NQR_line_MHz": 4.82}, "Ag1": {"Vzz_1e21_V_per_m2": -2.52, "asymmetry": 0.97}, "Ag2": {"Vzz_1e21_V_per_m2": -3.49, "asymmetry": 0.28}, "Zn": {"Vzz_1e21_V_per_m2": 2.57, "asymmetry": 0.7, "Vzz_axis": "along a", "isotope": "67Zn", "quadrupole_coupling_size_MHz": 7.58, "highest_NQR_line_MHz": 2.11}}}, "ground_state": {"method": "r²SCAN", "program": "dft", "energy_above_hull_meV_per_atom": 74, "magnetic_order": "none"}, "notes_on_the_results": {"notes": ["At Sr, Ag1 and Ag2, a coarser mesh of k-points may change the gradient by up to a quarter, or by 0.04 × 10²¹ V/m² where it is small.", "Where the asymmetry is near 1, Vzz's sign and axis say little."]}, "run_times": {"this_property": ["r²SCAN single point with electric field gradients, 2 runs (8 atoms): 11 s (1,215 k-points) and 15 s (2,400 k-points) on 16 vCPUs (AMD EPYC)."]}}